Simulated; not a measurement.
{"series": "A molecule breaks one of a surface atom's bonds (the proton's relay: none; the surface: β-Si₃N₄(0001) with 6.0 NH₂ and 6.0 NH per nm²; the site: 1; the bond: to NH₂; the atom's end groups: (NH₂); the atom's bonds to the solid: 3; the reacting element: Sn)", "what_changes": "the etchant", "about": "These values are gathered from the members' own records, and the series may have further members that aren't given here. A pair of members is compared in the methods that have both. The methods disagree on it if two put it in opposite orders, each by more than any stated margin, and it's otherwise too close to tell if one is within that margin. Signs are counted likewise. A percentage is null where the mean size is within the margin. Agreement between methods doesn't show that they're right.", "quantities": [{"quantity": "the barrier from the lowest earlier minimum on the surface to the saddle, in eV", "methods_and_checks": ["Plane-wave PAW DFT on slabs in VASP 6.6.1, with no zero-point terms. A learned potential proposed the structures, r²SCAN+rVV10 converged them, and any other method is a single point on those. Where 17 saddles from the same search were set against experiments, mostly for small molecules on silicon and metals, r²SCAN+rVV10's energy from the gas was off by 0.38 eV on average (70% of their mean size), and too low in 16. Against seven measured activation energies of eliminations from silanes, halodisilanes and germanes in the gas, r²SCAN+rVV10 with zero-point terms was off by 0.18 eV on average (8%), and missed our mark on the changes between like reactions (0.28 eV off, or about 100% of their mean size). On those molecules ωB97M-V (7%) and CCSD(T) (5%) met our marks. The highest step of one atom's removal didn't predict the measured activation energies of eight whole etches of Si and SiO₂, and missed our mark. Three of those, all by halogens or their atoms, had a stage for which no path to a stable product was found, and the other five were off by 0.8 eV on average (about 80%). These checks, and any counts of repeated searches, are from calculations in our DFT code, another code. The quickest 26 of 28 steps that were searched afresh in both codes had the same sort of outcome, though in one a search found only a part of the path. Their r²SCAN+rVV10 barriers and other energies differed by a mean 0.018 eV (under 2%), and by at most 0.05 eV but for two reaction energies (0.13 and 0.28 eV), whose searches probably found different products. The other 2 weren't compared. RPBE has no dispersion term, so can put a state that dispersion binds, as it does a large adsorbed molecule, far too high. The methods' agreement is therefore also counted without it. A value “on a cluster” is a hybrid's on the slab, corrected to the named method on a cluster that is cut from it, and so isn't independent of that hybrid's."], "members": [{"member": "HCl", "note": "Its own record lists a doubt. Its path starts with one bond already parted, for which no saddle was located.", "r²SCAN+rVV10": 0.25, "CCSD(T) on a cluster": 0.31, "HSE06-D3(BJ)": 0.28, "rev-vdW-DF2": 0.17, "RPBE": 0.13, "ωB97M-V on a cluster": 0.29}, {"member": "HF", "note": "Its own record lists a doubt.", "r²SCAN+rVV10": 0.27, "CCSD(T) on a cluster": 0.36, "HSE06-D3(BJ)": 0.35, "rev-vdW-DF2": 0.29, "RPBE": 0.34, "ωB97M-V on a cluster": 0.28}], "agreement": {"margin": 0.03, "all methods but CCSD(T) on a cluster and RPBE and ωB97M-V on a cluster": {"on_each_member's_sign": {"agree": 2, "disagree": 0}, "on_each_pair's_order": {"agree": 0, "disagree": 0, "too_close_to_tell": 1}}, "all methods": {"on_each_member's_sign": {"agree": 2, "disagree": 0}, "on_each_pair's_order": {"agree": 0, "disagree": 0, "too_close_to_tell": 1}}, "HSE06-D3(BJ) against r²SCAN+rVV10": {"on_each_member's_sign": {"agree": 2, "disagree": 0}, "on_each_pair's_order": {"agree": 0, "disagree": 0, "too_close_to_tell": 1}, "mean_difference": 0.055, "mean_absolute_difference_as_percent_of_the_mean_size": 21.2, "mean_absolute_difference_in_changes_between_members_as_percent_of_their_mean_size": null}, "rev-vdW-DF2 against r²SCAN+rVV10": {"on_each_member's_sign": {"agree": 2, "disagree": 0}, "on_each_pair's_order": {"agree": 0, "disagree": 0, "too_close_to_tell": 1}, "mean_difference": -0.03, "mean_absolute_difference_as_percent_of_the_mean_size": 19.2, "mean_absolute_difference_in_changes_between_members_as_percent_of_their_mean_size": null}, "CCSD(T) on a cluster against r²SCAN+rVV10": {"on_each_member's_sign": {"agree": 2, "disagree": 0}, "on_each_pair's_order": {"agree": 0, "disagree": 0, "too_close_to_tell": 1}, "mean_difference": 0.075, "mean_absolute_difference_as_percent_of_the_mean_size": 28.8, "mean_absolute_difference_in_changes_between_members_as_percent_of_their_mean_size": null}, "RPBE against r²SCAN+rVV10": {"on_each_member's_sign": {"agree": 2, "disagree": 0}, "on_each_pair's_order": {"agree": 0, "disagree": 0, "too_close_to_tell": 1}, "mean_difference": -0.025, "mean_absolute_difference_as_percent_of_the_mean_size": 36.5, "mean_absolute_difference_in_changes_between_members_as_percent_of_their_mean_size": null}, "ωB97M-V on a cluster against r²SCAN+rVV10": {"on_each_member's_sign": {"agree": 2, "disagree": 0}, "on_each_pair's_order": {"agree": 0, "disagree": 0, "too_close_to_tell": 1}, "mean_difference": 0.025, "mean_absolute_difference_as_percent_of_the_mean_size": 9.6, "mean_absolute_difference_in_changes_between_members_as_percent_of_their_mean_size": null}}}, {"quantity": "the largest rise on the whole way from the reactants to the products, any desorption included, in eV", "methods_and_checks": ["Plane-wave PAW DFT on slabs in VASP 6.6.1, with no zero-point terms. A learned potential proposed the structures, r²SCAN+rVV10 converged them, and any other method is a single point on those. Where 17 saddles from the same search were set against experiments, mostly for small molecules on silicon and metals, r²SCAN+rVV10's energy from the gas was off by 0.38 eV on average (70% of their mean size), and too low in 16. Against seven measured activation energies of eliminations from silanes, halodisilanes and germanes in the gas, r²SCAN+rVV10 with zero-point terms was off by 0.18 eV on average (8%), and missed our mark on the changes between like reactions (0.28 eV off, or about 100% of their mean size). On those molecules ωB97M-V (7%) and CCSD(T) (5%) met our marks. The highest step of one atom's removal didn't predict the measured activation energies of eight whole etches of Si and SiO₂, and missed our mark. Three of those, all by halogens or their atoms, had a stage for which no path to a stable product was found, and the other five were off by 0.8 eV on average (about 80%). These checks, and any counts of repeated searches, are from calculations in our DFT code, another code. The quickest 26 of 28 steps that were searched afresh in both codes had the same sort of outcome, though in one a search found only a part of the path. Their r²SCAN+rVV10 barriers and other energies differed by a mean 0.018 eV (under 2%), and by at most 0.05 eV but for two reaction energies (0.13 and 0.28 eV), whose searches probably found different products. The other 2 weren't compared. RPBE has no dispersion term, so can put a state that dispersion binds, as it does a large adsorbed molecule, far too high. The methods' agreement is therefore also counted without it. A value “on a cluster” is a hybrid's on the slab, corrected to the named method on a cluster that is cut from it, and so isn't independent of that hybrid's."], "members": [{"member": "HCl", "note": "Its own record lists a doubt. Its path starts with one bond already parted, for which no saddle was located.", "r²SCAN+rVV10": 0.25, "CCSD(T) on a cluster": 0.31, "HSE06-D3(BJ)": 0.28, "rev-vdW-DF2": 0.17, "RPBE": 0.13, "ωB97M-V on a cluster": 0.29}, {"member": "HF", "note": "Its own record lists a doubt.", "r²SCAN+rVV10": 0.27, "CCSD(T) on a cluster": 0.36, "HSE06-D3(BJ)": 0.35, "rev-vdW-DF2": 0.29, "RPBE": 0.34, "ωB97M-V on a cluster": 0.28}], "agreement": {"margin": 0.03, "all methods but CCSD(T) on a cluster and RPBE and ωB97M-V on a cluster": {"on_each_member's_sign": {"agree": 2, "disagree": 0}, "on_each_pair's_order": {"agree": 0, "disagree": 0, "too_close_to_tell": 1}}, "all methods": {"on_each_member's_sign": {"agree": 2, "disagree": 0}, "on_each_pair's_order": {"agree": 0, "disagree": 0, "too_close_to_tell": 1}}, "HSE06-D3(BJ) against r²SCAN+rVV10": {"on_each_member's_sign": {"agree": 2, "disagree": 0}, "on_each_pair's_order": {"agree": 0, "disagree": 0, "too_close_to_tell": 1}, "mean_difference": 0.055, "mean_absolute_difference_as_percent_of_the_mean_size": 21.2, "mean_absolute_difference_in_changes_between_members_as_percent_of_their_mean_size": null}, "rev-vdW-DF2 against r²SCAN+rVV10": {"on_each_member's_sign": {"agree": 2, "disagree": 0}, "on_each_pair's_order": {"agree": 0, "disagree": 0, "too_close_to_tell": 1}, "mean_difference": -0.03, "mean_absolute_difference_as_percent_of_the_mean_size": 19.2, "mean_absolute_difference_in_changes_between_members_as_percent_of_their_mean_size": null}, "CCSD(T) on a cluster against r²SCAN+rVV10": {"on_each_member's_sign": {"agree": 2, "disagree": 0}, "on_each_pair's_order": {"agree": 0, "disagree": 0, "too_close_to_tell": 1}, "mean_difference": 0.075, "mean_absolute_difference_as_percent_of_the_mean_size": 28.8, "mean_absolute_difference_in_changes_between_members_as_percent_of_their_mean_size": null}, "RPBE against r²SCAN+rVV10": {"on_each_member's_sign": {"agree": 2, "disagree": 0}, "on_each_pair's_order": {"agree": 0, "disagree": 0, "too_close_to_tell": 1}, "mean_difference": -0.025, "mean_absolute_difference_as_percent_of_the_mean_size": 36.5, "mean_absolute_difference_in_changes_between_members_as_percent_of_their_mean_size": null}, "ωB97M-V on a cluster against r²SCAN+rVV10": {"on_each_member's_sign": {"agree": 2, "disagree": 0}, "on_each_pair's_order": {"agree": 0, "disagree": 0, "too_close_to_tell": 1}, "mean_difference": 0.025, "mean_absolute_difference_as_percent_of_the_mean_size": 9.6, "mean_absolute_difference_in_changes_between_members_as_percent_of_their_mean_size": null}}}, {"quantity": "the saddle's energy from the gas, in eV", "methods_and_checks": ["Plane-wave PAW DFT on slabs in VASP 6.6.1, with no zero-point terms. A learned potential proposed the structures, r²SCAN+rVV10 converged them, and any other method is a single point on those. Where 17 saddles from the same search were set against experiments, mostly for small molecules on silicon and metals, r²SCAN+rVV10's energy from the gas was off by 0.38 eV on average (70% of their mean size), and too low in 16. Against seven measured activation energies of eliminations from silanes, halodisilanes and germanes in the gas, r²SCAN+rVV10 with zero-point terms was off by 0.18 eV on average (8%), and missed our mark on the changes between like reactions (0.28 eV off, or about 100% of their mean size). On those molecules ωB97M-V (7%) and CCSD(T) (5%) met our marks. The highest step of one atom's removal didn't predict the measured activation energies of eight whole etches of Si and SiO₂, and missed our mark. Three of those, all by halogens or their atoms, had a stage for which no path to a stable product was found, and the other five were off by 0.8 eV on average (about 80%). These checks, and any counts of repeated searches, are from calculations in our DFT code, another code. The quickest 26 of 28 steps that were searched afresh in both codes had the same sort of outcome, though in one a search found only a part of the path. Their r²SCAN+rVV10 barriers and other energies differed by a mean 0.018 eV (under 2%), and by at most 0.05 eV but for two reaction energies (0.13 and 0.28 eV), whose searches probably found different products. The other 2 weren't compared. RPBE has no dispersion term, so can put a state that dispersion binds, as it does a large adsorbed molecule, far too high. The methods' agreement is therefore also counted without it. A value “on a cluster” is a hybrid's on the slab, corrected to the named method on a cluster that is cut from it, and so isn't independent of that hybrid's."], "members": [{"member": "HCl", "note": "Its own record lists a doubt. Its path starts with one bond already parted, for which no saddle was located.", "r²SCAN+rVV10": -0.94, "CCSD(T) on a cluster": -0.67, "HSE06-D3(BJ)": -0.82, "rev-vdW-DF2": -0.86, "RPBE": -0.32, "ωB97M-V on a cluster": -0.79}, {"member": "HF", "note": "Its own record lists a doubt.", "r²SCAN+rVV10": -0.63, "CCSD(T) on a cluster": -0.34, "HSE06-D3(BJ)": -0.49, "rev-vdW-DF2": -0.56, "RPBE": -0.23, "ωB97M-V on a cluster": -0.47}], "agreement": {"margin": 0.03, "all methods but CCSD(T) on a cluster and RPBE and ωB97M-V on a cluster": {"on_each_member's_sign": {"agree": 2, "disagree": 0}, "on_each_pair's_order": {"agree": 1, "disagree": 0}}, "all methods": {"on_each_member's_sign": {"agree": 2, "disagree": 0}, "on_each_pair's_order": {"agree": 1, "disagree": 0}}, "HSE06-D3(BJ) against r²SCAN+rVV10": {"on_each_member's_sign": {"agree": 2, "disagree": 0}, "on_each_pair's_order": {"agree": 1, "disagree": 0}, "mean_difference": 0.13, "mean_absolute_difference_as_percent_of_the_mean_size": 16.6, "mean_absolute_difference_in_changes_between_members_as_percent_of_their_mean_size": 6.5}, "rev-vdW-DF2 against r²SCAN+rVV10": {"on_each_member's_sign": {"agree": 2, "disagree": 0}, "on_each_pair's_order": {"agree": 1, "disagree": 0}, "mean_difference": 0.075, "mean_absolute_difference_as_percent_of_the_mean_size": 9.6, "mean_absolute_difference_in_changes_between_members_as_percent_of_their_mean_size": 3.2}, "CCSD(T) on a cluster against r²SCAN+rVV10": {"on_each_member's_sign": {"agree": 2, "disagree": 0}, "on_each_pair's_order": {"agree": 1, "disagree": 0}, "mean_difference": 0.28, "mean_absolute_difference_as_percent_of_the_mean_size": 35.7, "mean_absolute_difference_in_changes_between_members_as_percent_of_their_mean_size": 6.5}, "RPBE against r²SCAN+rVV10": {"on_each_member's_sign": {"agree": 2, "disagree": 0}, "on_each_pair's_order": {"agree": 1, "disagree": 0}, "mean_difference": 0.51, "mean_absolute_difference_as_percent_of_the_mean_size": 65.0, "mean_absolute_difference_in_changes_between_members_as_percent_of_their_mean_size": 71.0}, "ωB97M-V on a cluster against r²SCAN+rVV10": {"on_each_member's_sign": {"agree": 2, "disagree": 0}, "on_each_pair's_order": {"agree": 1, "disagree": 0}, "mean_difference": 0.155, "mean_absolute_difference_as_percent_of_the_mean_size": 19.7, "mean_absolute_difference_in_changes_between_members_as_percent_of_their_mean_size": 3.2}}}, {"quantity": "the reaction energy, in eV", "methods_and_checks": ["Plane-wave PAW DFT on slabs in VASP 6.6.1, with no zero-point terms. A learned potential proposed the structures, r²SCAN+rVV10 converged them, and any other method is a single point on those. Where 17 saddles from the same search were set against experiments, mostly for small molecules on silicon and metals, r²SCAN+rVV10's energy from the gas was off by 0.38 eV on average (70% of their mean size), and too low in 16. Against seven measured activation energies of eliminations from silanes, halodisilanes and germanes in the gas, r²SCAN+rVV10 with zero-point terms was off by 0.18 eV on average (8%), and missed our mark on the changes between like reactions (0.28 eV off, or about 100% of their mean size). On those molecules ωB97M-V (7%) and CCSD(T) (5%) met our marks. The highest step of one atom's removal didn't predict the measured activation energies of eight whole etches of Si and SiO₂, and missed our mark. Three of those, all by halogens or their atoms, had a stage for which no path to a stable product was found, and the other five were off by 0.8 eV on average (about 80%). These checks, and any counts of repeated searches, are from calculations in our DFT code, another code. The quickest 26 of 28 steps that were searched afresh in both codes had the same sort of outcome, though in one a search found only a part of the path. Their r²SCAN+rVV10 barriers and other energies differed by a mean 0.018 eV (under 2%), and by at most 0.05 eV but for two reaction energies (0.13 and 0.28 eV), whose searches probably found different products. The other 2 weren't compared. RPBE has no dispersion term, so can put a state that dispersion binds, as it does a large adsorbed molecule, far too high. The methods' agreement is therefore also counted without it. A value “on a cluster” is a hybrid's on the slab, corrected to the named method on a cluster that is cut from it, and so isn't independent of that hybrid's."], "members": [{"member": "HCl", "note": "Its own record lists a doubt.", "r²SCAN+rVV10": -1.02, "CCSD(T) on a cluster": -0.95, "HSE06-D3(BJ)": -1.03, "rev-vdW-DF2": -0.98, "RPBE": -1.02, "ωB97M-V on a cluster": -1.0}, {"member": "HF", "note": "Its own record lists a doubt.", "r²SCAN+rVV10": -0.67, "CCSD(T) on a cluster": -0.53, "HSE06-D3(BJ)": -0.56, "rev-vdW-DF2": -0.62, "RPBE": -0.82, "ωB97M-V on a cluster": -0.59}], "agreement": {"margin": 0.03, "all methods but CCSD(T) on a cluster and RPBE and ωB97M-V on a cluster": {"on_each_member's_sign": {"agree": 2, "disagree": 0}, "on_each_pair's_order": {"agree": 1, "disagree": 0}}, "all methods": {"on_each_member's_sign": {"agree": 2, "disagree": 0}, "on_each_pair's_order": {"agree": 1, "disagree": 0}}, "HSE06-D3(BJ) against r²SCAN+rVV10": {"on_each_member's_sign": {"agree": 2, "disagree": 0}, "on_each_pair's_order": {"agree": 1, "disagree": 0}, "mean_difference": 0.05, "mean_absolute_difference_as_percent_of_the_mean_size": 7.1, "mean_absolute_difference_in_changes_between_members_as_percent_of_their_mean_size": 34.3}, "rev-vdW-DF2 against r²SCAN+rVV10": {"on_each_member's_sign": {"agree": 2, "disagree": 0}, "on_each_pair's_order": {"agree": 1, "disagree": 0}, "mean_difference": 0.045, "mean_absolute_difference_as_percent_of_the_mean_size": 5.3, "mean_absolute_difference_in_changes_between_members_as_percent_of_their_mean_size": 2.9}, "CCSD(T) on a cluster against r²SCAN+rVV10": {"on_each_member's_sign": {"agree": 2, "disagree": 0}, "on_each_pair's_order": {"agree": 1, "disagree": 0}, "mean_difference": 0.105, "mean_absolute_difference_as_percent_of_the_mean_size": 12.4, "mean_absolute_difference_in_changes_between_members_as_percent_of_their_mean_size": 20.0}, "RPBE against r²SCAN+rVV10": {"on_each_member's_sign": {"agree": 2, "disagree": 0}, "on_each_pair's_order": {"agree": 1, "disagree": 0}, "mean_difference": -0.075, "mean_absolute_difference_as_percent_of_the_mean_size": 8.9, "mean_absolute_difference_in_changes_between_members_as_percent_of_their_mean_size": 42.9}, "ωB97M-V on a cluster against r²SCAN+rVV10": {"on_each_member's_sign": {"agree": 2, "disagree": 0}, "on_each_pair's_order": {"agree": 1, "disagree": 0}, "mean_difference": 0.05, "mean_absolute_difference_as_percent_of_the_mean_size": 5.9, "mean_absolute_difference_in_changes_between_members_as_percent_of_their_mean_size": 17.1}}}]}